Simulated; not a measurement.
{"formula": "BaCaCu2As2", "space_group": "P-3m1", "property": "relaxed structure and formation energy", "method": {"name": "r²SCAN", "program": "dft", "known_error": "On compounds other than oxides and halides in our tests, it missed measured formation enthalpies by 0.06 eV per atom and volumes by 1.6% on average. Its competing phases and elements may have used any of our builds. Put on one zero, their energies agreed within 0.13 meV per atom in nine of ten, but about one magnetic run in fifty ended in another state."}, "notes": ["A learned potential took the relaxation's first steps, and DFT finished it. No distortion of lower symmetry was looked for, except any that an order of spins or orbitals brings, so the crystal may be unstable against one.", "The hull is built from a list of measured and predicted phases of these elements, in the same method. Most of those were relaxed by a learned potential and then loosely by DFT, which in a few left the potential's cell as it was.", "In our tests the cohesive energies of 22 transition metals missed by 0.4 eV per atom on average, and a compound carries its elements' errors in proportion.", "The formation energy is relative to bcc Ba, fcc Ca, fcc Cu and black As (not its usual form).", "Our list of phases has no other structure of this formula, so none was compared."], "caution": "Some of these results are doubtful; see the notes after them.", "structure": {"cell": {"a": 4.246, "c": 8.566}, "sites": [["Ba", "1a", 0, 0, 0], ["Ca", "1b", 0, 0, 0.5], ["Cu", "2d", "1/3", "2/3", 0.2794], ["As", "2d", "1/3", "2/3", 0.7269]], "relaxed_in": "r²SCAN", "before_relaxation": {"source": "a calculated one from the Open Quantum Materials Database", "space_group": "P-3m1", "cell": {"a": 4.267, "c": 8.571}, "sites": [["Ba", "1a", 0, 0, 0], ["Ca", "1b", 0, 0, 0.5], ["Cu", "2d", "1/3", "2/3", 0.2811], ["As", "2d", "1/3", "2/3", 0.727]]}}, "values": {"formation_energy_eV_per_atom": -0.923, "energy_above_hull_meV_per_atom": 3, "cohesive_energy_eV_per_atom": 3.86, "band_gap_eV": 0.0, "states_at_fermi_level_per_eV_per_atom": 0.07, "unenhanced_sommerfeld_coefficient_mJ_per_K2_per_mol_of_atoms": 0.17, "density_g_per_cm3": 5.64, "volume_Å3_per_atom": 22.29, "magnetic_order": "none", "dimensions_of_bonding": 3, "is_polar": false, "nearest_neighbours_Å": {"Cu–As": 2.45, "Ca–Cu": 3.1, "Ba–As": 3.39}, "neighbours": {"Ba": "6 As at 3.39 Å [BaAs₆ octahedron, angles 78 to 102°]", "Ca": "6 Cu at 3.10 Å and 6 As at 3.13 Å [CaAs₆ octahedron, angles 85 to 95°]", "Cu": "3 As at 2.45 Å and 3 Ca at 3.10 Å [CuAs₃ trigonal plane]", "As": "3 Cu at 2.45 Å, 3 Ca at 3.13 Å and 3 Ba at 3.39 Å"}, "shortest_distances_of_other_pairs_Å": {"Ba–Cu": 3.43}, "lowest_mixture_of_other_formulas": [{"formula": "BaCuAs", "space_group": "P6_3/mmc", "share_of_atoms": 0.5, "formation_energy_eV_per_atom": -0.905, "structure_is_from": "the Materials Project"}, {"formula": "CaCuAs", "space_group": "P6_3/mmc", "share_of_atoms": 0.5, "formation_energy_eV_per_atom": -0.946, "structure_is_from": "the Materials Project"}], "energy_above_that_mixture_meV_per_atom": 3}, "notes_on_the_results": {"notes": ["The states at the Fermi level are averaged over about 0.1 eV. Its bands overlap so little that this average may be what gives it most of them, so they and the Sommerfeld coefficient are only rough.", "Through its 6 As, Ba shares faces with 2 Ca, edges with 6 Ba and 6 Cu, and corners with 12 Ca and 6 Cu. Through its 6 As, Ca shares faces with 2 Ba, edges with 6 Ca and 6 Cu, and corners with 12 Ba and 6 Cu. Through its 3 As, Cu shares edges with 3 Ba and 3 Ca, and corners with 3 Ba, 3 Ca and 6 Cu (Cu–As–Cu 120°).", "The relaxed crystal is itself among the listed phases, one from OQMD.", "No lower state came from starting with parallel spins.", "It has no gap, as the valence and conduction bands overlap, by at least 0.19 eV.", "Its bands, in r²SCAN, touch or overlap only slightly, and that functional can close a real gap."]}, "run_times": {"relaxation_and_ground_state": ["The learned potential PET-MAD, first guess at the structure, which DFT may not use (6 atoms): 12 s on 4 vCPUs (AMD EPYC).", "r²SCAN single point, 5 runs (6 atoms): from 8 s (81 k-points, spin-polarised) to 14 s (882 k-points) on 4 vCPUs (AMD EPYC), summing to 54 s.", "r²SCAN relaxation, 2 runs (6 atoms): 11 s (375 k-points, 2 steps) and 14 s (196 k-points, 5 steps) on 4 vCPUs (AMD EPYC).", "r²SCAN single point with band energies, 3 runs (6 atoms, 405 k-points): from 12 s (bands at 20 k-points) to 28 s (bands at 212 k-points) on 4 vCPUs (AMD EPYC), summing to 52 s.", "r²SCAN single point with band energies (6 atoms, 405 k-points, bands at 582 k-points): 12 s on 16 vCPUs (AMD EPYC).", "Together these used 13 vCPU-minutes."]}}